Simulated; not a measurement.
{"formula": "Ge7Si9", "space_group": "P1", "property": "band gap under pressure", "method": {"name": "r²SCAN, from cells of slightly less and more volume with the shape and atoms relaxed, at 0 K", "program": "dft", "known_error": "In our tests of r²SCAN on nine mostly stiff crystals without moments, the gap's dE/d ln V was on average 1.0 eV from the measured one and its dE/dP 7 meV per GPa, though a soft crystal's error per GPa can be many times that."}, "values": {"gap_slope_with_pressure_meV_per_GPa": -16.3, "gap_slope_with_log_volume_eV": 1.41, "least_direct_gap_slope_with_log_volume_eV": 1.6, "hydrostatic_bulk_modulus_GPa": 86.1}, "structure": {"cell": {"a": 7.828, "b": 7.829, "c": 11.069, "alpha": 89.99, "beta": 90, "gamma": 90}, "sites": [["Ge", "1a", 0, 0, 0], ["Ge", "1a", 0.0006, 0.0043, 0.5034], ["Ge", "1a", 0.0023, 0.7458, 0.6272], ["Ge", "1a", 0.2457, 0.7484, 0.2486], ["Ge", "1a", 0.2487, 0.4961, 0.377], ["Ge", "1a", 0.2521, 0.0038, 0.3738], ["Ge", "1a", 0.4963, 0.2509, 0.6256], ["Ge", "1a", 0.4981, 0.0045, 0.9979], ["Ge", "1a", 0.4991, 0.7458, 0.122], ["Ge", "1a", 0.7452, 0.7487, 0.7531], ["Ge", "1a", 0.7463, 0.0005, 0.3769], ["Ge", "1a", 0.7481, 0.2548, 0.2487], ["Ge", "1a", 0.7524, 0.2514, 0.7525], ["Ge", "1a", 0.7525, 0.7451, 0.2507], ["Si", "1a", 0.0004, 0.4999, 0.9997], ["Si", "1a", 0.002, 0.2535, 0.1246], ["Si", "1a", 0.0018, 0.2542, 0.6276], ["Si", "1a", 0.2462, 0.2519, 0.7518], ["Si", "1a", 0.2485, 0.0005, 0.8713], ["Si", "1a", 0.2491, 0.4995, 0.8754], ["Si", "1a", 0.2499, 0.2517, 0.2468], ["Si", "1a", 0.2525, 0.7482, 0.7522], ["Si", "1a", 0.4959, 0.2542, 0.124], ["Si", "1a", 0.4958, 0.749, 0.6252], ["Si", "1a", 0.4977, 0.4958, 0.9977], ["Si", "1a", 0.4976, 0.9974, 0.5027], ["Si", "1a", 0.5007, 0.5025, 0.5011], ["Si", "1a", 0.749, 0.4989, 0.8796], ["Si", "1a", 0.7496, 0.001, 0.8756], ["Si", "1a", 0.7494, 0.4993, 0.3797], ["Si", "1a", 0.9974, 0.496, 0.5017], ["Si", "1a", 0.9991, 0.7463, 0.1227]], "relaxed_in": "r²SCAN", "starting_structure": "a calculated one from the Open Quantum Materials Database"}, "ground_state": {"method": "r²SCAN", "program": "dft", "energy_above_hull_meV_per_atom": 9, "band_gap_eV": 0.68, "magnetic_order": "none"}, "notes_on_the_results": {"notes": ["With 2% less and more volume (steps of 0.02 in ln V), and the shape and atoms relaxed, the pressure changes by +1.80 and −1.64 GPa, which is a bulk modulus of 86.1 GPa. Each 1% of volume changes a by 0.34%, b by 0.34% and c by 0.33%, and the angles too.", "The r²SCAN gap changes by −29 meV when squeezed and by +27 meV when stretched, so dE/d ln V is 1.41 eV and dE/dP is −16.3 meV per GPa.", "The least direct gap changes by −33 meV when squeezed and by +31 meV when stretched, so its dE/d ln V is 1.60 eV and its dE/dP is −18.6 meV per GPa.", "The remaining notes are on the crystal's structure and ground state.", "At its size, the gap in r²SCAN is typically 20 to 40% too narrow, by our tests, and can be under half the real one."]}, "run_times": {"this_property": ["r²SCAN relaxation in a fixed cell, 9 runs (32 atoms, 64 k-points): from 60 s (1 step) to 1.9 min (4 steps) on 16 vCPUs (AMD EPYC), summing to 13 min.", "r²SCAN single point with band energies, 3 runs (32 atoms, 36 k-points, bands at 67 k-points): 52 to 56 s each on 16 vCPUs (AMD EPYC), summing to 2.7 min.", "Together these used 4.2 vCPU-hours."]}}